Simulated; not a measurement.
{"material": "amorphous Ta₀.₇Sc₀.₃O₂.₂ on GaN", "family": "amorphous insulators on GaN and silicon carbide", "design": {"channel": "GaN", "host": "Ta", "guest": "Sc", "share": 0.3, "nitrogen": 0}, "what": "one periodic stack of amorphous Ta₀.₇Sc₀.₃O₂.₂ and GaN(0001), with two interfaces", "formula": "Ga120Sc10Ta24H18N120O84", "method": "Quenched from the melt with the learned potential PET-MAD, and partly relaxed in r²SCAN with the channel's inner planes held. The barriers use this stack's line-up, HSE06 edges for the channel, and dielectric-dependent PBE0 edges for the vibrating glass. The channel is two mirrored halves, whose backs are capped with hydrogen and face each other across a gap.", "check_against_measurements": {"summary": "Barriers for holes were compared with 18 photoemission values from three groups, mostly of simple oxides on GaN. A change of insulator within one group's values was 0.63 eV off, against 1.03 eV for predicting no change, but among the metal oxides alone it was hardly better than predicting no change. Barriers for electrons failed the same check (1.6 eV off, no better than no change), and oxynitrides, the interface's own dipole and the other properties are unchecked.", "properties": {"barrier for holes": {"bar": "missed, with an error in a change of 0.63 eV, where 0.5 was allowed and predicting no change gives 1.03", "least_change_taken_as_resolved": "0.65 eV"}}, "failed": {"barrier for electrons": "an error in a change of 1.63 eV, against a bar of 0.50 and 1.60 for predicting no change"}}, "known_limit": "Against 12 measured cases on GaN and SiC, ten of this method's conduction edges were within about 0.8 eV, as often high as low. MgO's was about 3 eV too low, and that of an oxide of Al and Ti 1.5 eV too high. So a change in the barrier for electrons between insulators was no better than predicting none.", "caveats": ["By our own rule, a cell is partly crystallised if its cations' strongest Bragg peak is over half a perfect crystal's. Glassy ones have 0.15 to 0.4 of it, and some lie between.", "The hybrid's gaps of these glasses can miss those of real films by about 2 eV either way. Silica's is 9.9 eV against a measured 8.9 (Afanas'ev and Stesmans, 2000), and MgO's barriers on GaN are 2.3 eV for holes and 0.1 for electrons, against a measured 1.2 and 2.8 (Supardan and colleagues, 2019)."], "against_photoemission": "This very pair wasn't compared. In the check's Ta₂O₅ on GaN, the insulator's conduction edge over the channel's valence edge is 0.78 eV above one group's measured value, and the barrier for holes is 0.44 eV above one group's measured value. This design may miss by another amount.", "quench_ps": 13.8, "partly_crystallised": false, "strongest_bragg_peak_of_the_cations": 0.243, "barriers_ev": {"electrons": 1.712, "holes": 0.964}, "r2scan_gap_at_one_k_point_ev": 2.391, "largest_force_left_ev_angstrom": 0.129, "structure_from_learned_potential": {"lattice_angstrom": [[9.567, 5.524, 0.0], [-9.567, 5.524, 0.0], [0.0, 0.0, 46.741]], "sites_fractional": [["Ga", 0.9986, 0.5003, 0.5998], ["Ga", 0.1626, 0.8338, 0.599], ["Ga", 0.9947, 0.9988, 0.6011], ["Ga", 0.1615, 0.3315, 0.6008], ["Ga", 0.3317, 0.6696, 0.5996], ["Ga", 0.3314, 0.168, 0.6005], ["Ga", 0.4977, 0.5005, 0.5997], ["Ga", 0.6615, 0.8342, 0.596], ["Ga", 0.4953, 0.999, 0.5998], ["Ga", 0.6629, 0.3342, 0.6013], ["Ga", 0.828, 0.6666, 0.6009], ["Ga", 0.8278, 0.1641, 0.6006], ["N", 0.1641, 0.6665, 0.5861], ["N", 0.329, 0.0022, 0.5862], ["N", 0.1618, 0.1644, 0.5872], ["N", 0.3293, 0.4999, 0.5871], ["N", 0.4949, 0.8342, 0.5847], ["N", 0.4984, 0.3347, 0.5865], ["N", 0.6627, 0.6654, 0.5859], ["N", 0.8318, 0.001, 0.5855], ["N", 0.663, 0.1681, 0.5875], ["N", 0.8309, 0.5003, 0.5873], ["N", 0.9943, 0.8324, 0.5873], ["N", 0.9955, 0.3309, 0.5872], ["Ga", 0.1665, 0.6666, 0.5445], ["Ga", 0.3329, 0.0007, 0.5447], ["Ga", 0.166, 0.1661, 0.5452], ["Ga", 0.3328, 0.5, 0.545], ["Ga", 0.4987, 0.8335, 0.5437], ["Ga", 0.5, 0.3333, 0.5448], ["Ga", 0.6663, 0.6658, 0.5443], ["Ga", 0.8342, 0.0009, 0.5443], ["Ga", 0.6663, 0.167, 0.5452], ["Ga", 0.8329, 0.4999, 0.5452], ["Ga", 0.999, 0.8333, 0.545], ["Ga", 0.9995, 0.3327, 0.5451], ["N", 0.0, 0.5, 0.531], ["N", 0.1667, 0.8333, 0.531], ["N", 0.0, 0.0, 0.531], ["N", 0.1667, 0.3333, 0.531], ["N", 0.3333, 0.6667, 0.531], ["N", 0.3333, 0.1667, 0.531], ["N", 0.5, 0.5, 0.531], ["N", 0.6667, 0.8333, 0.531], ["N", 0.5, 0.0, 0.531], ["N", 0.6667, 0.3333, 0.531], ["N", 0.8333, 0.6667, 0.531], ["N", 0.8333, 0.1667, 0.531], ["Ga", 0.0, 0.5, 0.4891], ["Ga", 0.1667, 0.8333, 0.4891], ["Ga", 0.0, 0.0, 0.4891], ["Ga", 0.1667, 0.3333, 0.4891], ["Ga", 0.3333, 0.6667, 0.4891], ["Ga", 0.3333, 0.1667, 0.4891], ["Ga", 0.5, 0.5, 0.4891], ["Ga", 0.6667, 0.8333, 0.4891], ["Ga", 0.5, 0.0, 0.4891], ["Ga", 0.6667, 0.3333, 0.4891], ["Ga", 0.8333, 0.6667, 0.4891], ["Ga", 0.8333, 0.1667, 0.4891], ["N", 0.1667, 0.6667, 0.4754], ["N", 0.3333, 1.0, 0.4754], ["N", 0.1667, 0.1667, 0.4754], ["N", 0.3333, 0.5, 0.4754], ["N", 0.5, 0.8333, 0.4754], ["N", 0.5, 0.3333, 0.4754], ["N", 0.6667, 0.6667, 0.4754], ["N", 0.8333, 1.0, 0.4754], ["N", 0.6667, 0.1667, 0.4754], ["N", 0.8333, 0.5, 0.4754], ["N", 0.0, 0.8333, 0.4754], ["N", 1.0, 0.3333, 0.4754], ["Ga", 0.1667, 0.6667, 0.4336], ["Ga", 0.3333, 1.0, 0.4336], ["Ga", 0.1667, 0.1667, 0.4336], ["Ga", 0.3333, 0.5, 0.4336], ["Ga", 0.5, 0.8333, 0.4336], ["Ga", 0.5, 0.3333, 0.4336], ["Ga", 0.6667, 0.6667, 0.4336], ["Ga", 0.8333, 1.0, 0.4336], ["Ga", 0.6667, 0.1667, 0.4336], ["Ga", 0.8333, 0.5, 0.4336], ["Ga", 0.0, 0.8333, 0.4336], ["Ga", 1.0, 0.3333, 0.4336], ["N", 0.0, 0.5, 0.4199], ["N", 0.1667, 0.8333, 0.4199], ["N", 0.0, 0.0, 0.4199], ["N", 0.1667, 0.3333, 0.4199], ["N", 0.3333, 0.6667, 0.4199], ["N", 0.3333, 0.1667, 0.4199], ["N", 0.5, 0.5, 0.4199], ["N", 0.6667, 0.8333, 0.4199], ["N", 0.5, 0.0, 0.4199], ["N", 0.6667, 0.3333, 0.4199], ["N", 0.8333, 0.6667, 0.4199], ["N", 0.8333, 0.1667, 0.4199], ["Ga", 0.0, 0.5, 0.378], ["Ga", 0.1667, 0.8333, 0.378], ["Ga", 0.0, 0.0, 0.378], ["Ga", 0.1667, 0.3333, 0.378], ["Ga", 0.3333, 0.6667, 0.378], ["Ga", 0.3333, 0.1667, 0.378], ["Ga", 0.5, 0.5, 0.378], ["Ga", 0.6667, 0.8333, 0.378], ["Ga", 0.5, 0.0, 0.378], ["Ga", 0.6667, 0.3333, 0.378], ["Ga", 0.8333, 0.6667, 0.378], ["Ga", 0.8333, 0.1667, 0.378], ["N", 0.1667, 0.6667, 0.3643], ["N", 0.3333, 1.0, 0.3643], ["N", 0.1667, 0.1667, 0.3643], ["N", 0.3333, 0.5, 0.3643], ["N", 0.5, 0.8333, 0.3643], ["N", 0.5, 0.3333, 0.3643], ["N", 0.6667, 0.6667, 0.3643], ["N", 0.8333, 1.0, 0.3643], ["N", 0.6667, 0.1667, 0.3643], ["N", 0.8333, 0.5, 0.3643], ["N", 0.0, 0.8333, 0.3643], ["N", 1.0, 0.3333, 0.3643], ["H", 0.3333, 1.0, 0.3425], ["H", 0.1667, 0.1667, 0.3425], ["H", 0.3333, 0.5, 0.3425], ["H", 0.5, 0.8333, 0.3425], ["H", 0.6667, 0.6667, 0.3425], ["H", 0.6667, 0.1667, 0.3425], ["H", 0.8333, 0.5, 0.3425], ["H", 0.0, 0.8333, 0.3425], ["H", 1.0, 0.3333, 0.3425], ["Ga", 0.0041, 0.501, 0.0002], ["Ga", 0.1662, 0.8328, 0.0012], ["Ga", 0.0004, 0.9984, 0.0006], ["Ga", 0.1703, 0.3309, 0.9986], ["Ga", 0.3385, 0.6682, 0.9988], ["Ga", 0.3337, 0.1677, 0.0005], ["Ga", 0.5026, 0.5003, 0.0009], ["Ga", 0.6678, 0.8335, 0.0007], ["Ga", 0.5042, 0.0018, 0.0028], ["Ga", 0.6714, 0.334, 0.0016], ["Ga", 0.8376, 0.6675, 0.0022], ["Ga", 0.832, 0.1656, 0.9972], ["N", 0.1716, 0.6671, 0.0131], ["N", 0.3347, 0.0006, 0.0135], ["N", 0.1659, 0.1656, 0.0141], ["N", 0.3345, 0.5002, 0.013], ["N", 0.501, 0.831, 0.0144], ["N", 0.5032, 0.3336, 0.0137], ["N", 0.6698, 0.6682, 0.0146], ["N", 0.8333, 0.0018, 0.0129], ["N", 0.671, 0.1672, 0.0148], ["N", 0.8394, 0.5027, 0.0145], ["N", 0.0011, 0.834, 0.0153], ["N", 0.0015, 0.3307, 0.0123], ["Ga", 0.1676, 0.6665, 0.0553], ["Ga", 0.3333, 0.0003, 0.0556], ["Ga", 0.1663, 0.1668, 0.0556], ["Ga", 0.333, 0.5, 0.0551], ["Ga", 0.4999, 0.8321, 0.0559], ["Ga", 0.5005, 0.3334, 0.0556], ["Ga", 0.6672, 0.6672, 0.0559], ["Ga", 0.8334, 0.0009, 0.055], ["Ga", 0.6684, 0.1669, 0.056], ["Ga", 0.8346, 0.5006, 0.056], ["Ga", 0.0001, 0.8338, 0.0563], ["Ga", 1.0, 0.3321, 0.0546], ["N", 0.0, 0.5, 0.0693], ["N", 0.1667, 0.8333, 0.0693], ["N", 0.0, 0.0, 0.0693], ["N", 0.1667, 0.3333, 0.0693], ["N", 0.3333, 0.6667, 0.0693], ["N", 0.3333, 0.1667, 0.0693], ["N", 0.5, 0.5, 0.0693], ["N", 0.6667, 0.8333, 0.0693], ["N", 0.5, 0.0, 0.0693], ["N", 0.6667, 0.3333, 0.0693], ["N", 0.8333, 0.6667, 0.0693], ["N", 0.8333, 0.1667, 0.0693], ["Ga", 0.0, 0.5, 0.1111], ["Ga", 0.1667, 0.8333, 0.1111], ["Ga", 0.0, 0.0, 0.1111], ["Ga", 0.1667, 0.3333, 0.1111], ["Ga", 0.3333, 0.6667, 0.1111], ["Ga", 0.3333, 0.1667, 0.1111], ["Ga", 0.5, 0.5, 0.1111], ["Ga", 0.6667, 0.8333, 0.1111], ["Ga", 0.5, 0.0, 0.1111], ["Ga", 0.6667, 0.3333, 0.1111], ["Ga", 0.8333, 0.6667, 0.1111], ["Ga", 0.8333, 0.1667, 0.1111], ["N", 0.1667, 0.6667, 0.1248], ["N", 0.3333, 1.0, 0.1248], ["N", 0.1667, 0.1667, 0.1248], ["N", 0.3333, 0.5, 0.1248], ["N", 0.5, 0.8333, 0.1248], ["N", 0.5, 0.3333, 0.1248], ["N", 0.6667, 0.6667, 0.1248], ["N", 0.8333, 1.0, 0.1248], ["N", 0.6667, 0.1667, 0.1248], ["N", 0.8333, 0.5, 0.1248], ["N", 0.0, 0.8333, 0.1248], ["N", 1.0, 0.3333, 0.1248], ["Ga", 0.1667, 0.6667, 0.1667], ["Ga", 0.3333, 1.0, 0.1667], ["Ga", 0.1667, 0.1667, 0.1667], ["Ga", 0.3333, 0.5, 0.1667], ["Ga", 0.5, 0.8333, 0.1667], ["Ga", 0.5, 0.3333, 0.1667], ["Ga", 0.6667, 0.6667, 0.1667], ["Ga", 0.8333, 1.0, 0.1667], ["Ga", 0.6667, 0.1667, 0.1667], ["Ga", 0.8333, 0.5, 0.1667], ["Ga", 0.0, 0.8333, 0.1667], ["Ga", 1.0, 0.3333, 0.1667], ["N", 0.0, 0.5, 0.1804], ["N", 0.1667, 0.8333, 0.1804], ["N", 0.0, 0.0, 0.1804], ["N", 0.1667, 0.3333, 0.1804], ["N", 0.3333, 0.6667, 0.1804], ["N", 0.3333, 0.1667, 0.1804], ["N", 0.5, 0.5, 0.1804], ["N", 0.6667, 0.8333, 0.1804], ["N", 0.5, 0.0, 0.1804], ["N", 0.6667, 0.3333, 0.1804], ["N", 0.8333, 0.6667, 0.1804], ["N", 0.8333, 0.1667, 0.1804], ["Ga", 0.0, 0.5, 0.2223], ["Ga", 0.1667, 0.8333, 0.2223], ["Ga", 0.0, 0.0, 0.2223], ["Ga", 0.1667, 0.3333, 0.2223], ["Ga", 0.3333, 0.6667, 0.2223], ["Ga", 0.3333, 0.1667, 0.2223], ["Ga", 0.5, 0.5, 0.2223], ["Ga", 0.6667, 0.8333, 0.2223], ["Ga", 0.5, 0.0, 0.2223], ["Ga", 0.6667, 0.3333, 0.2223], ["Ga", 0.8333, 0.6667, 0.2223], ["Ga", 0.8333, 0.1667, 0.2223], ["N", 0.1667, 0.6667, 0.236], ["N", 0.3333, 1.0, 0.236], ["N", 0.1667, 0.1667, 0.236], ["N", 0.3333, 0.5, 0.236], ["N", 0.5, 0.8333, 0.236], ["N", 0.5, 0.3333, 0.236], ["N", 0.6667, 0.6667, 0.236], ["N", 0.8333, 1.0, 0.236], ["N", 0.6667, 0.1667, 0.236], ["N", 0.8333, 0.5, 0.236], ["N", 0.0, 0.8333, 0.236], ["N", 1.0, 0.3333, 0.236], ["H", 0.3333, 1.0, 0.2578], ["H", 0.1667, 0.1667, 0.2578], ["H", 0.3333, 0.5, 0.2578], ["H", 0.5, 0.8333, 0.2578], ["H", 0.6667, 0.6667, 0.2578], ["H", 0.6667, 0.1667, 0.2578], ["H", 0.8333, 0.5, 0.2578], ["H", 0.0, 0.8333, 0.2578], ["H", 1.0, 0.3333, 0.2578], ["O", 0.4905, 0.5036, 0.6407], ["Ta", 0.6516, 0.055, 0.87], ["O", 0.6064, 0.9667, 0.7386], ["O", 0.7475, 0.2423, 0.7617], ["O", 0.3867, 0.2501, 0.9052], ["O", 0.2593, 0.3856, 0.9049], ["O", 0.7943, 0.6515, 0.6401], ["Ta", 0.235, 0.2163, 0.9308], ["O", 0.657, 0.3534, 0.6412], ["Ta", 0.023, 0.5059, 0.6779], ["O", 0.5097, 0.6689, 0.7255], ["O", 0.3206, 0.1855, 0.9623], ["Ta", 0.4716, 0.8628, 0.9366], ["O", 0.669, 0.1869, 0.6995], ["O", 0.835, 0.1668, 0.9561], ["O", 0.3205, 0.2832, 0.6982], ["O", 0.7742, 0.811, 0.7438], ["Ta", 0.0304, 0.8597, 0.9359], ["O", 0.1313, 0.892, 0.8209], ["Ta", 0.1301, 0.6962, 0.8804], ["O", 0.5073, 0.862, 0.6884], ["O", 0.4961, 0.4027, 0.816], ["O", 0.0756, 0.3984, 0.8557], ["Sc", 0.7936, 0.5603, 0.884], ["O", 0.7218, 0.3389, 0.9647], ["Ta", 0.5593, 0.0702, 0.7748], ["O", 0.0166, 0.4902, 0.9602], ["O", 0.8344, 0.6734, 0.9615], ["O", 0.9706, 0.0725, 0.8094], ["O", 0.1361, 0.1793, 0.8608], ["O", 0.4961, 0.6014, 0.8587], ["Sc", 0.4588, 0.4365, 0.8835], ["O", 0.9605, 0.985, 0.6409], ["O", 0.9624, 0.3382, 0.7971], ["O", 0.6288, 0.573, 0.9074], ["O", 0.6991, 0.7834, 0.6826], ["O", 0.2529, 0.216, 0.7933], ["O", 0.7976, 0.5454, 0.7564], ["O", 0.6233, 0.9134, 0.9108], ["O", 0.3539, 0.9064, 0.9194], ["O", 0.6504, 0.8385, 0.6353], ["Ta", 0.6618, 0.8465, 0.7181], ["Sc", 0.1928, 0.4949, 0.9335], ["O", 0.9992, 0.7117, 0.9081], ["O", 0.9978, 0.3364, 0.689], ["O", 0.6108, 0.4004, 0.8656], ["Ta", 0.722, 0.6602, 0.769], ["O", 0.2869, 0.4918, 0.805], ["Sc", 0.8373, 0.0133, 0.9282], ["O", 0.2123, 0.8873, 0.8738], ["O", 0.0113, 0.3626, 0.9144], ["O", 0.4063, 0.9273, 0.7976], ["O", 0.4593, 0.9314, 0.8587], ["O", 0.0434, 0.1431, 0.9175], ["Ta", 0.5109, 0.0258, 0.7081], ["Ta", 0.885, 0.1451, 0.7874], ["O", 0.808, 0.1259, 0.6396], ["O", 0.1795, 0.0155, 0.9188], ["Ta", 0.0508, 0.2613, 0.8817], ["Ta", 0.3251, 0.3419, 0.6598], ["O", 0.6814, 0.901, 0.8503], ["Ta", 0.6487, 0.7281, 0.8385], ["O", 0.5863, 0.1283, 0.8979], ["O", 0.9675, 0.4425, 0.7364], ["O", 0.1732, 0.3294, 0.6406], ["O", 0.7941, 0.6977, 0.8505], ["O", 0.5353, 0.534, 0.9624], ["O", 0.342, 0.2074, 0.6392], ["Sc", 0.1279, 0.5074, 0.8193], ["O", 0.539, 0.2028, 0.7947], ["Ta", 0.8851, 0.4447, 0.7698], ["O", 0.1898, 0.6708, 0.6854], ["O", 0.5879, 0.4847, 0.6954], ["O", 0.1281, 0.8207, 0.9631], ["O", 0.3428, 0.9754, 0.6882], ["O", 0.1989, 0.3416, 0.9592], ["O", 0.5339, 0.9952, 0.9646], ["O", 0.5346, 0.4859, 0.758], ["O", 0.8108, 0.0316, 0.6976], ["Sc", 0.9589, 0.6873, 0.821], ["O", 0.9585, 0.5863, 0.8593], ["O", 0.2111, 0.7052, 0.8406], ["O", 0.8673, 0.7501, 0.7938], ["O", 0.2852, 0.3958, 0.7483], ["O", 0.3542, 0.6832, 0.9577], ["Ta", 0.42, 0.461, 0.7197], ["O", 0.8505, 0.1267, 0.8846], ["Ta", 0.3097, 0.8379, 0.6595], ["Ta", 0.3686, 0.4023, 0.7871], ["O", 0.6912, 0.0256, 0.7937], ["O", 0.6063, 0.6822, 0.7988], ["O", 0.6789, 0.1939, 0.8433], ["O", 0.3722, 0.1078, 0.8437], ["O", 0.4588, 0.9741, 0.6377], ["Ta", 0.6857, 0.6747, 0.9421], ["O", 0.8449, 0.8337, 0.9191], ["O", 0.1634, 0.8236, 0.6383], ["O", 0.6664, 0.8257, 0.9597], ["O", 0.2268, 0.6346, 0.9024], ["O", 0.0068, 0.4964, 0.639], ["Ta", 0.8571, 0.3507, 0.939], ["O", 0.0313, 0.5928, 0.7934], ["O", 0.9257, 0.1419, 0.7498], ["O", 0.4485, 0.0656, 0.7427], ["O", 0.7729, 0.4534, 0.8119], ["O", 0.8028, 0.4233, 0.91], ["O", 0.8621, 0.5206, 0.6868], ["Sc", 0.1481, 0.0874, 0.8246], ["Ta", 0.6086, 0.3214, 0.8283], ["Ta", 0.3154, 0.9171, 0.8326], ["O", 0.987, 0.9784, 0.9615], ["Sc", 0.8586, 0.2293, 0.7199], ["O", 0.3572, 0.516, 0.6852], ["Ta", 0.8056, 0.9764, 0.6579], ["Sc", 0.3791, 0.0649, 0.8926], ["O", 0.3477, 0.694, 0.6393], ["Ta", 0.71, 0.5028, 0.6653], ["Sc", 0.4985, 0.688, 0.6631]]}, "structure_after_r2scan": {"lattice_angstrom": [[9.567, 5.524, 0.0], [-9.567, 5.524, 0.0], [0.0, 0.0, 46.741]], "sites_fractional": [["Ga", 0.0006, 0.5003, 0.6002], ["Ga", 0.165, 0.8339, 0.5992], ["Ga", 0.9969, 0.9989, 0.6009], ["Ga", 0.1638, 0.3316, 0.6008], ["Ga", 0.334, 0.6699, 0.6], ["Ga", 0.3336, 0.1686, 0.6005], ["Ga", 0.4993, 0.5008, 0.5997], ["Ga", 0.6634, 0.8344, 0.5962], ["Ga", 0.4969, 0.9991, 0.5996], ["Ga", 0.665, 0.3346, 0.6012], ["Ga", 0.8298, 0.6665, 0.6008], ["Ga", 0.8295, 0.1639, 0.6008], ["N", 0.1661, 0.6666, 0.5863], ["N", 0.3306, 0.0025, 0.5862], ["N", 0.1637, 0.1648, 0.5871], ["N", 0.331, 0.5002, 0.587], ["N", 0.497, 0.8344, 0.5847], ["N", 0.5005, 0.3352, 0.5864], ["N", 0.6646, 0.6658, 0.5858], ["N", 0.8336, 0.0011, 0.5854], ["N", 0.6649, 0.1683, 0.5875], ["N", 0.8332, 0.5006, 0.5873], ["N", 0.9966, 0.8324, 0.5873], ["N", 0.9973, 0.331, 0.5873], ["Ga", 0.1668, 0.6666, 0.5447], ["Ga", 0.3331, 0.0007, 0.5447], ["Ga", 0.1663, 0.1663, 0.5452], ["Ga", 0.333, 0.5002, 0.5451], ["Ga", 0.499, 0.8335, 0.5439], ["Ga", 0.5003, 0.3335, 0.5449], ["Ga", 0.6665, 0.6659, 0.5444], ["Ga", 0.8343, 0.001, 0.5443], ["Ga", 0.6666, 0.1671, 0.5453], ["Ga", 0.8332, 0.5, 0.5453], ["Ga", 0.9993, 0.8333, 0.5451], ["Ga", 0.9997, 0.3327, 0.5452], ["N", 0.0, 0.5, 0.531], ["N", 0.1667, 0.8333, 0.531], ["N", 0.0, 0.0, 0.531], ["N", 0.1667, 0.3333, 0.531], ["N", 0.3333, 0.6667, 0.531], ["N", 0.3333, 0.1667, 0.531], ["N", 0.5, 0.5, 0.531], ["N", 0.6667, 0.8333, 0.531], ["N", 0.5, 0.0, 0.531], ["N", 0.6667, 0.3333, 0.531], ["N", 0.8333, 0.6667, 0.531], ["N", 0.8333, 0.1667, 0.531], ["Ga", 0.0, 0.5, 0.4891], ["Ga", 0.1667, 0.8333, 0.4891], ["Ga", 0.0, 0.0, 0.4891], ["Ga", 0.1667, 0.3333, 0.4891], ["Ga", 0.3333, 0.6667, 0.4891], ["Ga", 0.3333, 0.1667, 0.4891], ["Ga", 0.5, 0.5, 0.4891], ["Ga", 0.6667, 0.8333, 0.4891], ["Ga", 0.5, 0.0, 0.4891], ["Ga", 0.6667, 0.3333, 0.4891], ["Ga", 0.8333, 0.6667, 0.4891], ["Ga", 0.8333, 0.1667, 0.4891], ["N", 0.1667, 0.6667, 0.4754], ["N", 0.3333, 1.0, 0.4754], ["N", 0.1667, 0.1667, 0.4754], ["N", 0.3333, 0.5, 0.4754], ["N", 0.5, 0.8333, 0.4754], ["N", 0.5, 0.3333, 0.4754], ["N", 0.6667, 0.6667, 0.4754], ["N", 0.8333, 1.0, 0.4754], ["N", 0.6667, 0.1667, 0.4754], ["N", 0.8333, 0.5, 0.4754], ["N", 0.0, 0.8333, 0.4754], ["N", 1.0, 0.3333, 0.4754], ["Ga", 0.1667, 0.6667, 0.4336], ["Ga", 0.3333, 1.0, 0.4336], ["Ga", 0.1667, 0.1667, 0.4336], ["Ga", 0.3333, 0.5, 0.4336], ["Ga", 0.5, 0.8333, 0.4336], ["Ga", 0.5, 0.3333, 0.4336], ["Ga", 0.6667, 0.6667, 0.4336], ["Ga", 0.8333, 1.0, 0.4336], ["Ga", 0.6667, 0.1667, 0.4336], ["Ga", 0.8333, 0.5, 0.4336], ["Ga", 0.0, 0.8333, 0.4336], ["Ga", 1.0, 0.3333, 0.4336], ["N", 0.0, 0.5, 0.4199], ["N", 0.1667, 0.8333, 0.4199], ["N", 0.0, 0.0, 0.4199], ["N", 0.1667, 0.3333, 0.4199], ["N", 0.3333, 0.6667, 0.4199], ["N", 0.3333, 0.1667, 0.4199], ["N", 0.5, 0.5, 0.4199], ["N", 0.6667, 0.8333, 0.4199], ["N", 0.5, 0.0, 0.4199], ["N", 0.6667, 0.3333, 0.4199], ["N", 0.8333, 0.6667, 0.4199], ["N", 0.8333, 0.1667, 0.4199], ["Ga", 0.0, 0.5, 0.378], ["Ga", 0.1667, 0.8333, 0.378], ["Ga", 0.0, 0.0, 0.378], ["Ga", 0.1667, 0.3333, 0.378], ["Ga", 0.3333, 0.6667, 0.378], ["Ga", 0.3333, 0.1667, 0.378], ["Ga", 0.5, 0.5, 0.378], ["Ga", 0.6667, 0.8333, 0.378], ["Ga", 0.5, 0.0, 0.378], ["Ga", 0.6667, 0.3333, 0.378], ["Ga", 0.8333, 0.6667, 0.378], ["Ga", 0.8333, 0.1667, 0.378], ["N", 0.1667, 0.6667, 0.3643], ["N", 0.3333, 1.0, 0.3643], ["N", 0.1667, 0.1667, 0.3643], ["N", 0.3333, 0.5, 0.3643], ["N", 0.5, 0.8333, 0.3643], ["N", 0.5, 0.3333, 0.3643], ["N", 0.6667, 0.6667, 0.3643], ["N", 0.8333, 1.0, 0.3643], ["N", 0.6667, 0.1667, 0.3643], ["N", 0.8333, 0.5, 0.3643], ["N", 0.0, 0.8333, 0.3643], ["N", 1.0, 0.3333, 0.3643], ["H", 0.3333, 1.0, 0.3425], ["H", 0.1667, 0.1667, 0.3425], ["H", 0.3333, 0.5, 0.3425], ["H", 0.5, 0.8333, 0.3425], ["H", 0.6667, 0.6667, 0.3425], ["H", 0.6667, 0.1667, 0.3425], ["H", 0.8333, 0.5, 0.3425], ["H", 0.0, 0.8333, 0.3425], ["H", 1.0, 0.3333, 0.3425], ["Ga", 0.0035, 0.5004, 0.0], ["Ga", 0.1658, 0.8324, 0.0012], ["Ga", 0.0003, 0.9984, 0.0006], ["Ga", 0.1701, 0.3305, 0.9985], ["Ga", 0.3381, 0.6679, 0.9988], ["Ga", 0.3336, 0.1672, 0.0004], ["Ga", 0.5023, 0.5001, 0.0006], ["Ga", 0.6677, 0.8332, 0.0005], ["Ga", 0.5036, 0.0012, 0.0024], ["Ga", 0.6707, 0.3332, 0.0012], ["Ga", 0.8372, 0.6671, 0.0021], ["Ga", 0.8321, 0.1652, 0.9972], ["N", 0.171, 0.6664, 0.0131], ["N", 0.3346, 0.0002, 0.0135], ["N", 0.1661, 0.1655, 0.0141], ["N", 0.3346, 0.5002, 0.013], ["N", 0.5011, 0.8311, 0.0142], ["N", 0.5031, 0.3336, 0.0136], ["N", 0.6698, 0.668, 0.0145], ["N", 0.8332, 0.0014, 0.0129], ["N", 0.6706, 0.1665, 0.0145], ["N", 0.8388, 0.5021, 0.0143], ["N", 0.0008, 0.8336, 0.0152], ["N", 0.0014, 0.3305, 0.0123], ["Ga", 0.1674, 0.6663, 0.0552], ["Ga", 0.3333, 0.0003, 0.0555], ["Ga", 0.1663, 0.1669, 0.0555], ["Ga", 0.333, 0.5, 0.055], ["Ga", 0.4998, 0.8322, 0.0557], ["Ga", 0.5005, 0.3335, 0.0554], ["Ga", 0.6671, 0.6671, 0.0558], ["Ga", 0.8333, 0.0009, 0.055], ["Ga", 0.6682, 0.1669, 0.0557], ["Ga", 0.8344, 0.5004, 0.0558], ["Ga", 0.9999, 0.8337, 0.0562], ["Ga", 1.0, 0.3321, 0.0545], ["N", 0.0, 0.5, 0.0693], ["N", 0.1667, 0.8333, 0.0693], ["N", 0.0, 0.0, 0.0693], ["N", 0.1667, 0.3333, 0.0693], ["N", 0.3333, 0.6667, 0.0693], ["N", 0.3333, 0.1667, 0.0693], ["N", 0.5, 0.5, 0.0693], ["N", 0.6667, 0.8333, 0.0693], ["N", 0.5, 0.0, 0.0693], ["N", 0.6667, 0.3333, 0.0693], ["N", 0.8333, 0.6667, 0.0693], ["N", 0.8333, 0.1667, 0.0693], ["Ga", 0.0, 0.5, 0.1111], ["Ga", 0.1667, 0.8333, 0.1111], ["Ga", 0.0, 0.0, 0.1111], ["Ga", 0.1667, 0.3333, 0.1111], ["Ga", 0.3333, 0.6667, 0.1111], ["Ga", 0.3333, 0.1667, 0.1111], ["Ga", 0.5, 0.5, 0.1111], ["Ga", 0.6667, 0.8333, 0.1111], ["Ga", 0.5, 0.0, 0.1111], ["Ga", 0.6667, 0.3333, 0.1111], ["Ga", 0.8333, 0.6667, 0.1111], ["Ga", 0.8333, 0.1667, 0.1111], ["N", 0.1667, 0.6667, 0.1248], ["N", 0.3333, 1.0, 0.1248], ["N", 0.1667, 0.1667, 0.1248], ["N", 0.3333, 0.5, 0.1248], ["N", 0.5, 0.8333, 0.1248], ["N", 0.5, 0.3333, 0.1248], ["N", 0.6667, 0.6667, 0.1248], ["N", 0.8333, 1.0, 0.1248], ["N", 0.6667, 0.1667, 0.1248], ["N", 0.8333, 0.5, 0.1248], ["N", 0.0, 0.8333, 0.1248], ["N", 1.0, 0.3333, 0.1248], ["Ga", 0.1667, 0.6667, 0.1667], ["Ga", 0.3333, 1.0, 0.1667], ["Ga", 0.1667, 0.1667, 0.1667], ["Ga", 0.3333, 0.5, 0.1667], ["Ga", 0.5, 0.8333, 0.1667], ["Ga", 0.5, 0.3333, 0.1667], ["Ga", 0.6667, 0.6667, 0.1667], ["Ga", 0.8333, 1.0, 0.1667], ["Ga", 0.6667, 0.1667, 0.1667], ["Ga", 0.8333, 0.5, 0.1667], ["Ga", 0.0, 0.8333, 0.1667], ["Ga", 1.0, 0.3333, 0.1667], ["N", 0.0, 0.5, 0.1804], ["N", 0.1667, 0.8333, 0.1804], ["N", 0.0, 0.0, 0.1804], ["N", 0.1667, 0.3333, 0.1804], ["N", 0.3333, 0.6667, 0.1804], ["N", 0.3333, 0.1667, 0.1804], ["N", 0.5, 0.5, 0.1804], ["N", 0.6667, 0.8333, 0.1804], ["N", 0.5, 0.0, 0.1804], ["N", 0.6667, 0.3333, 0.1804], ["N", 0.8333, 0.6667, 0.1804], ["N", 0.8333, 0.1667, 0.1804], ["Ga", 0.0, 0.5, 0.2223], ["Ga", 0.1667, 0.8333, 0.2223], ["Ga", 0.0, 0.0, 0.2223], ["Ga", 0.1667, 0.3333, 0.2223], ["Ga", 0.3333, 0.6667, 0.2223], ["Ga", 0.3333, 0.1667, 0.2223], ["Ga", 0.5, 0.5, 0.2223], ["Ga", 0.6667, 0.8333, 0.2223], ["Ga", 0.5, 0.0, 0.2223], ["Ga", 0.6667, 0.3333, 0.2223], ["Ga", 0.8333, 0.6667, 0.2223], ["Ga", 0.8333, 0.1667, 0.2223], ["N", 0.1667, 0.6667, 0.236], ["N", 0.3333, 1.0, 0.236], ["N", 0.1667, 0.1667, 0.236], ["N", 0.3333, 0.5, 0.236], ["N", 0.5, 0.8333, 0.236], ["N", 0.5, 0.3333, 0.236], ["N", 0.6667, 0.6667, 0.236], ["N", 0.8333, 1.0, 0.236], ["N", 0.6667, 0.1667, 0.236], ["N", 0.8333, 0.5, 0.236], ["N", 0.0, 0.8333, 0.236], ["N", 1.0, 0.3333, 0.236], ["H", 0.3333, 1.0, 0.2578], ["H", 0.1667, 0.1667, 0.2578], ["H", 0.3333, 0.5, 0.2578], ["H", 0.5, 0.8333, 0.2578], ["H", 0.6667, 0.6667, 0.2578], ["H", 0.6667, 0.1667, 0.2578], ["H", 0.8333, 0.5, 0.2578], ["H", 0.0, 0.8333, 0.2578], ["H", 1.0, 0.3333, 0.2578], ["O", 0.4938, 0.5043, 0.6402], ["Ta", 0.6516, 0.0516, 0.871], ["O", 0.6128, 0.9613, 0.7388], ["O", 0.7548, 0.2349, 0.7624], ["O", 0.3848, 0.246, 0.905], ["O", 0.2565, 0.3817, 0.9049], ["O", 0.7995, 0.6515, 0.6399], ["Ta", 0.2336, 0.2122, 0.9308], ["O", 0.6624, 0.3542, 0.6409], ["Ta", 0.0268, 0.5045, 0.6783], ["O", 0.5156, 0.6678, 0.7244], ["O", 0.3195, 0.1815, 0.9622], ["Ta", 0.4659, 0.8584, 0.9362], ["O", 0.6763, 0.1855, 0.7004], ["O", 0.832, 0.164, 0.9562], ["O", 0.3187, 0.2811, 0.6984], ["O", 0.781, 0.8026, 0.7433], ["Ta", 0.0289, 0.858, 0.9363], ["O", 0.1349, 0.8902, 0.8196], ["Ta", 0.1332, 0.6997, 0.8811], ["O", 0.5147, 0.8618, 0.6881], ["O", 0.5009, 0.3986, 0.8146], ["O", 0.0758, 0.3953, 0.8563], ["Sc", 0.7934, 0.5593, 0.8836], ["O", 0.7177, 0.3383, 0.964], ["Ta", 0.5651, 0.0624, 0.7757], ["O", 0.0131, 0.4874, 0.96], ["O", 0.8341, 0.6739, 0.9615], ["O", 0.9744, 0.0669, 0.8099], ["O", 0.1386, 0.1782, 0.861], ["O", 0.4932, 0.5934, 0.858], ["Sc", 0.4593, 0.4336, 0.8839], ["O", 0.9654, 0.9852, 0.6406], ["O", 0.9682, 0.3347, 0.7976], ["O", 0.6292, 0.5725, 0.9073], ["O", 0.7077, 0.7834, 0.6823], ["O", 0.2521, 0.217, 0.7929], ["O", 0.7948, 0.5324, 0.7573], ["O", 0.6199, 0.9086, 0.911], ["O", 0.3474, 0.8986, 0.9182], ["O", 0.6558, 0.8376, 0.6353], ["Ta", 0.6722, 0.8442, 0.7184], ["Sc", 0.189, 0.4911, 0.9335], ["O", 0.0016, 0.7133, 0.9084], ["O", 0.0024, 0.3351, 0.6892], ["O", 0.61, 0.3978, 0.8656], ["Ta", 0.7225, 0.651, 0.769], ["O", 0.2911, 0.4925, 0.8057], ["Sc", 0.8359, 0.0118, 0.9283], ["O", 0.2092, 0.8896, 0.8729], ["O", 0.0079, 0.3575, 0.9146], ["O", 0.4117, 0.9206, 0.7984], ["O", 0.4562, 0.9353, 0.8605], ["O", 0.0422, 0.1397, 0.9178], ["Ta", 0.5185, 0.0238, 0.7087], ["Ta", 0.891, 0.141, 0.7879], ["O", 0.8111, 0.1242, 0.6395], ["O", 0.1776, 0.0123, 0.9188], ["Ta", 0.0525, 0.2586, 0.882], ["Ta", 0.3291, 0.3423, 0.6599], ["O", 0.6735, 0.8939, 0.8505], ["Ta", 0.6456, 0.723, 0.8383], ["O", 0.5894, 0.1274, 0.8993], ["O", 0.9726, 0.4403, 0.737], ["O", 0.1779, 0.3296, 0.6404], ["O", 0.7924, 0.6954, 0.8503], ["O", 0.5345, 0.5325, 0.9621], ["O", 0.3461, 0.2082, 0.639], ["Sc", 0.1306, 0.5054, 0.8201], ["O", 0.5467, 0.1966, 0.7952], ["Ta", 0.8894, 0.4382, 0.7706], ["O", 0.1939, 0.6697, 0.6852], ["O", 0.5855, 0.4802, 0.6941], ["O", 0.1291, 0.8205, 0.9631], ["O", 0.3505, 0.9749, 0.6887], ["O", 0.1972, 0.339, 0.9591], ["O", 0.5247, 0.9916, 0.9639], ["O", 0.5334, 0.4789, 0.7569], ["O", 0.8169, 0.0296, 0.6978], ["Sc", 0.9623, 0.6858, 0.821], ["O", 0.9627, 0.5891, 0.8598], ["O", 0.2139, 0.7054, 0.8412], ["O", 0.8673, 0.7429, 0.7935], ["O", 0.2855, 0.4021, 0.7485], ["O", 0.3503, 0.6807, 0.9578], ["Ta", 0.4188, 0.4581, 0.7198], ["O", 0.8508, 0.1217, 0.8845], ["Ta", 0.3156, 0.8384, 0.6599], ["Ta", 0.37, 0.4024, 0.787], ["O", 0.6977, 0.0178, 0.7939], ["O", 0.6058, 0.6747, 0.7983], ["O", 0.6802, 0.1903, 0.8444], ["O", 0.3708, 0.1075, 0.8423], ["O", 0.4626, 0.9738, 0.6375], ["Ta", 0.6849, 0.6743, 0.942], ["O", 0.8439, 0.8327, 0.9192], ["O", 0.1699, 0.8249, 0.6384], ["O", 0.6648, 0.8247, 0.9598], ["O", 0.2277, 0.632, 0.9024], ["O", 0.0106, 0.4952, 0.6392], ["Ta", 0.8537, 0.348, 0.9388], ["O", 0.034, 0.5897, 0.7938], ["O", 0.9334, 0.137, 0.7504], ["O", 0.455, 0.0594, 0.7436], ["O", 0.7766, 0.448, 0.8127], ["O", 0.8051, 0.4254, 0.9099], ["O", 0.8657, 0.5195, 0.6867], ["Sc", 0.1554, 0.0873, 0.8251], ["Ta", 0.61, 0.3174, 0.8285], ["Ta", 0.3153, 0.9143, 0.8324], ["O", 0.9864, 0.9784, 0.9616], ["Sc", 0.8659, 0.225, 0.7206], ["O", 0.3589, 0.5141, 0.6847], ["Ta", 0.811, 0.9757, 0.6579], ["Sc", 0.3817, 0.0627, 0.8921], ["O", 0.3544, 0.6948, 0.6395], ["Ta", 0.7142, 0.5029, 0.6652], ["Sc", 0.5042, 0.6876, 0.6639]]}, "definitions": "The barrier for holes is the channel's valence edge less the insulator's, and that for electrons is the insulator's conduction edge less the channel's. By our own rule, the glass's valence edge passes over one filled level for every 20 anions, which in oxides usually puts it 0.2 to 0.7 eV under the highest, and with nitrogen can put it further. Its conduction edge passes over up to as many empty levels that are spread over fewer than ten atoms.", "run_times": ["r²SCAN and HSE06 on the channel's crystal (4 atoms): 11 s on 16 vCPUs (Intel Xeon).", "melt, quench and vibrations of the glass with PET-MAD, 6 runs (96 atoms): 1,505 to 1,688 s each on 4 vCPUs (AMD EPYC).", "r²SCAN relaxation of the glass in the DFT code, 6 runs (96 atoms): 323 to 549 s each on 16 vCPUs (Intel Xeon).", "levels of the glass in the DFT code, once with HSE06 and twice with dielectric-dependent PBE0, 6 runs (96 atoms): 288 to 812 s each on 16 vCPUs (Intel Xeon).", "melt and quench of the insulator on the channel with PET-MAD, 10 runs (286 atoms): 1,160 to 1,697 s each on 16 vCPUs (AMD EPYC).", "r²SCAN relaxation of the stack in the DFT code, 10 runs (376 atoms): 507 to 1,589 s each on 16 vCPUs (Intel Xeon)."]}